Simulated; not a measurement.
{"formula": "Ba2CeCu2S5", "space_group": "C2/m", "property": "refractive index and optical absorption", "method": {"name": "r²SCAN by independent particles, moved to HSE06's gap, without excitons, local fields, phonons or spin–orbit coupling", "program": "dft", "known_error": "In our tests on 54 crystals with direct gaps over 1.2 eV, it missed the refractive index measured below the gap by 3% on average, while Abbe numbers were about a quarter too high, and absorption near the edge was often only half the measured."}, "notes": ["The onsets share the error of HSE06's gap. In our three tests on gaps that end in an empty f level, HSE06 without spin–orbit coupling lay 0 to 1.1 eV above the measured optical gap.", "Coordinates of k are in the reciprocal axes of the conventional cell.", "The remaining notes are on the crystal's structure and ground state.", "r²SCAN leaves the 4f electron of trivalent Ce at the Fermi level, which can make an insulator a metal. A partly filled 4f shell has several states in r²SCAN, and a calculation can end in one that is up to 0.1 eV per atom above the lowest.", "r²SCAN puts Cu's and Ag's filled d levels too high, so such a compound's gap is typically 0.6 to 1.1 eV too narrow, and can close."], "caution": "Some of these results are doubtful; see the notes after them.", "structure": {"cell": {"a": 13.632, "b": 4.094, "c": 9.367, "beta": 115.78}, "sites": [["Ba", "4i", 0.1771, 0, 0.6967], ["Ce", "2a", 0, 0, 0], ["Cu", "4i", 0.4479, 0, 0.7035], ["S", "2d", 0, 0.5, 0.5], ["S", "4i", 0.1437, 0, 0.3102], ["S", "4i", 0.3883, 0, 0.0672]], "relaxed_in": "r²SCAN", "starting_structure": "a guess, made by putting other elements into another crystal's structure, and relaxing or resizing it with learned potentials"}, "values": {"refractive_index_at_long_wavelengths": 2.62, "electronic_permittivity": 6.87, "refractive_index_at_589_nm": 3.0, "refractive_index_at_589_nm_by_polarisation": {"at 3° from a": 2.59, "nearly perpendicular to the ab plane": 3.23, "along b": 3.19}, "birefringence_at_long_wavelengths": 0.392, "birefringence_at_589_nm": 0.634, "abbe_number": null, "onset_of_direct_absorption_at_1_per_μm_eV": 1.57, "onset_above_band_gap_eV": 0.25, "onset_of_direct_absorption_at_10_per_μm_eV": 2.07, "direct_absorption_at_589_nm_per_μm": 10, "efficiency_of_an_ideal_solar_cell_0.5_μm_thick_by_direct_absorption_percent": 24.7}, "ground_state": {"method": "r²SCAN", "program": "dft", "energy_above_hull_meV_per_atom": 0, "magnetic_order": "none"}, "notes_on_the_results": {"notes": ["Every transition is moved up by 1.09 eV, which makes the least direct gap 1.57 eV, as in HSE06. The band gap in HSE06 is 1.32 eV, and without phonons nothing is absorbed between the two.", "The transition across r²SCAN's least direct gap, at the zone-boundary point k = (0, 0, 0.5), is weak: its Kane energy 2|p|²/m is 0.08 eV, as a mean over polarisations. That is summed over the 2 transitions within about 0.03 eV of the lowest. No transition at that point up to 3.0 eV higher has a mean Kane energy of 1 eV.", "Some polarisation reaches 1 per μm at 1.57 eV, and at 1.73 eV all of them do, a spread of 0.16 eV. The first polarisation lies at 4° from c and the last perpendicular to the bc plane, 85° apart.", "Up to 9 eV, the mean ε₂, smoothed by 0.1 eV, has 6 peaks, of which the lowest in energy and the most prominent are 2.3 at 1.8 eV, 4.3 at 2.5 eV, 3.0 at 3.4 eV and 6.1 at 5.6 eV.", "Light of 589 nm lies above the direct gap, so the index there is the real part of a complex one, which we haven't tested and which can change fast with the wavelength. The mean index doesn't rise from 656 nm to 486, where it is 2.81 and 2.62, so it has no Abbe number.", "Sunlight (AM1.5G) offers 35.4 mA/cm² above the band gap of 1.32 eV, of which a film 500 nm thick on a mirror, with no reflection at its front, absorbs 26.3 by direct transitions. With only the radiative loss of a perfect absorber with that gap, a film's efficiency would be 24.7%. That is as uncertain as the absorption near the edge.", "The shift exceeds the gap that it corrects, so the strength of the absorption near the edge is uncertain. r²SCAN misplaces the f levels of Ce, so the transitions from or to them are unreliable.", "Spin–orbit coupling, which is left out, narrows the least direct gap by 0.12 eV, and may move the onsets by as much.", "The remaining notes are on the crystal's structure and ground state.", "Its Ce comes out tetravalent, with no moment, which is doubtful in a compound without N, O, F or Cl: in our tests Ce was trivalent in all 30 such compounds that had a gap and a measured structure, though most of their formulas ask for that. So the real crystal, if it exists, may have moments on Ce, and then a narrower gap or none, whatever the method's usual error."]}, "run_times": {"this_property": ["HSE06 single point with band energies (10 atoms, 81 k-points, bands at 8 k-points): 6.4 min on 16 vCPUs (Intel Xeon).", "r²SCAN single point with independent-particle optics (10 atoms, 144 k-points, 116 bands, k·p interpolation between the k-points): 80 s on 4 vCPUs (Intel Xeon).", "r²SCAN single point with independent-particle optics (10 atoms, 144 k-points, 1 k-point for the optics, 35 empty bands): 68 s on 4 vCPUs (Intel Xeon).", "Together these used 1.9 vCPU-hours."]}}